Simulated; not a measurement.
{"formula": "TaFe4Pd", "space_group": "F-43m", "property": "relaxed structure and formation energy", "method": {"name": "r²SCAN", "program": "dft", "known_error": "On magnetic metals in our tests, it missed measured formation enthalpies by 0.08 eV per atom and volumes by 2% on average. Its competing phases and elements may have used any of our builds. Put on one zero, their energies agreed within 0.13 meV per atom in nine of ten, but about one magnetic run in fifty ended in another state."}, "notes": ["A learned potential took the relaxation's first steps, and DFT finished it. No distortion of lower symmetry was looked for, except any that an order of spins or orbitals brings, so the crystal may be unstable against one.", "The values with spin–orbit coupling rest on a further run, with no atom moved and the spins started along c. All the others leave it out.", "The hull is built from a list of measured and predicted phases of these elements, in the same method. Most of those were relaxed by a learned potential and then loosely by DFT, which in a few left the potential's cell as it was.", "In our tests the cohesive energies of 22 transition metals missed by 0.4 eV per atom on average, and a compound carries its elements' errors in proportion.", "The states at the Fermi level are averaged over about 0.1 eV.", "The formation energy is relative to bcc Ta, ferromagnetic bcc Fe and fcc Pd (ferromagnetic in r²SCAN, unlike the real metal; the moments lower that metal by about 10 meV per Pd atom).", "Our list of phases has no other structure of this formula, so none was compared.", "r²SCAN puts the magnetic metals Cr, Fe and Co too low in energy beside many of their compounds, so one that has been made can seem unstable, most of all where that element is among its competing phases. In our tests, the formation energies of CoSb, Co₂P, Zr₂Co, HfCo₂, FeGe, FeSi and Cr₃Si lay about 0.1 to 0.2 eV per atom above measured ones, but those of Pt's alloys with Cr or Fe (CrPt₃, FePt, FePt₃ and Fe₃Pt) lay about as far below.", "The magnetic orders were compared without spin–orbit coupling, which is strong on Ta, and can change which is lowest.", "r²SCAN can give a metal moments that are too large, or that the real one lacks, and can choose the wrong order."], "structure": {"cell": {"a": 6.8}, "sites": [["Ta", "4a", 0, 0, 0], ["Fe", "16e", 0.626, 0.626, 0.626], ["Pd", "4c", 0.25, 0.25, 0.25]], "relaxed_in": "r²SCAN", "before_relaxation": {"source": "a calculated one from the Alexandria database", "space_group": "F-43m", "cell": {"a": 6.764}, "sites": [["Ta", "4a", 0, 0, 0], ["Fe", "16e", 0.6252, 0.6252, 0.6252], ["Pd", "4c", 0.25, 0.25, 0.25]]}}, "values": {"formation_energy_eV_per_atom": -0.079, "energy_above_hull_meV_per_atom": 57, "cohesive_energy_eV_per_atom": 5.2, "band_gap_eV": 0.0, "states_at_fermi_level_per_eV_per_atom": 0.33, "unenhanced_sommerfeld_coefficient_mJ_per_K2_per_mol_of_atoms": 0.78, "density_g_per_cm3": 10.79, "volume_Å3_per_atom": 13.1, "magnetic_order": "ferrimagnetic", "kind_of_order_is_decided_in_this_method": true, "net_moment_μB_per_formula_unit": 9.11, "formation_energy_with_spin_orbit_eV_per_atom": -0.08, "band_gap_with_spin_orbit_eV": 0.0, "states_at_fermi_level_with_spin_orbit_per_eV_per_atom": 0.36, "dimensions_of_bonding": 3, "is_polar": false, "nearest_neighbours_Å": {"Fe–Fe": 2.38, "Fe–Pd": 2.82, "Ta–Fe": 2.82}, "neighbours": {"Ta": "12 Fe at 2.82 Å and 4 Pd at 2.94 Å", "Fe": "6 Fe (3 at 2.38 and 3 at 2.42 Å), 3 Ta at 2.82 Å and 3 Pd at 2.82 Å [icosahedron]", "Pd": "12 Fe at 2.82 Å and 4 Ta at 2.94 Å"}, "lowest_mixture_of_other_formulas": [{"formula": "TaFe5", "space_group": "F-43m", "share_of_atoms": 0.667, "formation_energy_eV_per_atom": -0.043, "structure_is_from": "Alexandria"}, {"formula": "TaPd3", "space_group": "I4/mmm", "share_of_atoms": 0.222, "formation_energy_eV_per_atom": -0.481, "structure_is_from": "the Materials Project"}, {"formula": "Fe", "share_of_atoms": 0.111}], "energy_above_that_mixture_meV_per_atom": 57}, "run_times": {"relaxation_and_ground_state": ["The learned potential PET-OMat, first guess at the structure, which DFT may not use (6 atoms): 7 s on 4 vCPUs (Intel Xeon).", "r²SCAN single point, 2 runs (6 atoms, spin-polarised): 11 s (5×5×5 k-mesh) and 14 s (432 k-points, light settings) on 4 vCPUs (AMD EPYC).", "r²SCAN relaxation (6 atoms, 8×8×8 k-mesh, spin-polarised, 7 steps): 22 s on 4 vCPUs (AMD EPYC).", "r²SCAN relaxation, 2 runs (12 atoms, 256 k-points, spin-polarised): 13 s (5 steps) and 36 s (7 steps) on 16 vCPUs (AMD EPYC).", "r²SCAN single point, 10 runs: from 6 s (6 atoms, 432 k-points, light settings) to 41 s (12 atoms, 216 k-points, spin-polarised, light settings) on 4 vCPUs (AMD EPYC), summing to 3.5 min.", "r²SCAN single point (12 atoms, 500 k-points, spin-polarised): 14 s on 16 vCPUs (AMD EPYC).", "r²SCAN single point with band energies (6 atoms, 10×10×10 k-mesh, bands at 108 k-points, spin-polarised): 23 s on 4 vCPUs (AMD EPYC).", "r²SCAN single point with density of states (6 atoms, 6×6×6 k-mesh, 12×12×12 k-mesh for the density of states, spin-polarised): 19 s on 4 vCPUs (AMD EPYC).", "r²SCAN+SOC single point with density of states (6 atoms, 6×6×6 k-mesh, 12×12×12 k-mesh for the density of states): 20 s on 16 vCPUs (AMD EPYC).", "Together these used 43 vCPU-minutes."]}}